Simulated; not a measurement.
{"formula": "VFe", "space_group": "Pm-3m", "property": "surface energy and work function", "of": {"face": "(1 1 1)", "termination": "half a plane of V, with Fe at 0.85 Å beneath it as cut"}, "method": {"name": "r²SCAN on a slab", "program": "dft", "known_error": "In our r²SCAN tests on four faces of Fe and Ni, work functions were 0.25 to 1.0 eV too low, and Fe's mean surface energy matched measurement; other magnets' are untested."}, "notes": ["The slab was started in the crystal's magnetic order, and no other was tried at the face.", "The surface stress is rough: in our test on one face of a metal, it went from 0.8 to 1.9 N/m with the mesh and the thickness.", "The moments are sizes, for each element's outermost atoms, however deep those lie. Each is within a sphere whose radius is about 0.4 of its atom's shortest bond, so a change in that bond at the face changes the value by that alone.", "The cut leaves half of one plane on each side, and a face that ends in a whole plane can have very different values.", "The cut breaks 40.2 V–Fe (2.54 Å), 20.1 Fe–Fe (2.94 Å) and 20.1 V–V (2.94 Å) bonds per nm², for the two new faces together.", "The slab is bare and stoichiometric. A learned potential (PET-OMat) chose its cut and starting positions, from which r²SCAN relaxed it. A reconstruction may have been missed, and no other thickness was tried.", "The remaining notes are on the crystal's structure and ground state.", "r²SCAN puts the magnetic metals Cr, Fe and Co too low in energy beside many of their compounds, so one that has been made can seem unstable, most of all where that element is among its competing phases.", "r²SCAN can give a metal moments that are too large, or that the real one lacks, and can choose the wrong order."], "caution": "The crystal's structure or ground state is in some doubt; see the notes after the results.", "values": {"surface_energy_J_per_m2": 2.81, "work_function_eV": 3.91, "tensile_surface_stress_averaged_over_directions_N_per_m": 0.7, "outer_atoms_move_out_from_slab_middle_A": {"V": -0.11}, "moment_within_spheres_of_topmost_atoms_μB": {"V": 2.19, "Fe": 2.55}, "their_moment_within_spheres_in_the_crystal_μB": {"V": 1.3, "Fe": 2.46}}, "structure": {"cell": {"a": 2.935}, "sites": [["V", "1a", 0, 0, 0], ["Fe", "1b", 0.5, 0.5, 0.5]], "relaxed_in": "r²SCAN", "starting_structure": "a measured one from the Crystallography Open Database", "slab": {"atoms": 28, "thickness_A": 11.9, "surface_cell": {"a": 4.15, "b": 7.19, "gamma": 90.0}}}, "ground_state": {"method": "r²SCAN", "program": "dft", "energy_above_hull_meV_per_atom": 55, "magnetic_order": "ferrimagnetic"}, "notes_on_the_results": {"notes": ["Another cut of this face gives 2.65 J/m², as the mean of its two sides.", "The remaining notes are on the crystal's structure and ground state.", "Learned potentials relaxed some other structures of this formula and put them higher, and DFT didn't calculate them, so one may still be lower."]}, "run_times": {"this_property": ["The learned potential PET-OMat, first guess at the structure, which DFT may not use (2 atoms): 8 s on 4 vCPUs (AMD EPYC).", "The learned potential PET-OMat, screening and relaxations of candidate slabs, 3 runs (at most 96 atoms): from 20 s (1 face) to 39 s (7 faces) on 16 vCPUs, summing to 86 s.", "r²SCAN relaxation in a fixed cell (14 atoms, 117 k-points, spin-polarised, cell with vacuum, 6 steps): 87 s on 4 vCPUs (AMD EPYC 9R45).", "r²SCAN relaxation in a fixed cell, 3 runs (spin-polarised, cell with vacuum): from 22 s (10 atoms, 169 k-points, 5 steps) to 2.2 min (28 atoms, 54 k-points, 6 steps) on 16 vCPUs (AMD EPYC), summing to 3.1 min.", "r²SCAN single point, 5 runs (spin-polarised): from 20 s (2 atoms, 8,303 k-points) to 2.7 min (14 atoms, 266 k-points, cell with vacuum) on 4 vCPUs, summing to 6.0 min.", "r²SCAN single point, 3 runs (spin-polarised, cell with vacuum): from 25 s (10 atoms, 361 k-points) to 1.7 min (28 atoms, 112 k-points) on 16 vCPUs (AMD EPYC), summing to 2.7 min.", "Together these used 2.4 vCPU-hours.", "These runs were for 4 cuts of its faces together."]}}